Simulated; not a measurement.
{"formula": "Hf4PtZn3", "space_group": "Pmm2", "property": "plasma frequency and Fermi velocity", "method": {"name": "r²SCAN", "program": "The DFT code and BoltzTraP2 26.3.1", "known_error": "In our tests on 28 metals, its plasma frequencies missed the measured ones by 13% in the median and were mostly too high, most of all in the magnets Fe and FeSn, at 1.7 and 2.6 times the measured."}, "notes": ["BoltzTraP2 interpolated the bands from 255 irreducible k-points. The sums over the Fermi surface are at 300 K, without spin–orbit coupling. The plasma frequency is Drude's, unscreened. All electrons are taken to have one mean free path λ, which isn't calculated. Correlations that make electrons heavier are left out."], "structure": {"cell": {"a": 3.344, "b": 4.176, "c": 10.451}, "sites": [["Hf", "1a", 0, 0, 0], ["Hf", "1b", 0, 0.5, 0.3168], ["Hf", "1c", 0.5, 0, 0.5042], ["Hf", "1d", 0.5, 0.5, 0.8087], ["Pt", "1a", 0, 0, 0.7367], ["Zn", "1b", 0, 0.5, 0.5805], ["Zn", "1c", 0.5, 0, 0.2286], ["Zn", "1d", 0.5, 0.5, 0.0833]], "relaxed_in": "r²SCAN", "starting_structure": "a calculated one from the Alexandria database"}, "values": {"plasma_frequency_eV": 3.32, "rms_fermi_velocity_1e5_m_per_s": 3.42, "resistivity_times_mean_free_path_1e-16_ohm_m2": 16.2, "lowest_plasma_frequency_eV": 1.86, "highest_plasma_frequency_eV": 4.15, "resistivity_times_mean_free_path_along_best_axis_1e-16_ohm_m2": 11.3, "resistivity_times_mean_free_path_along_worst_axis_1e-16_ohm_m2": 47.5}, "ground_state": {"method": "r²SCAN", "program": "dft", "energy_above_hull_meV_per_atom": 47, "magnetic_order": "none"}, "notes_on_the_results": {"notes": ["The plasma frequency is 4.15 eV along a, 3.50 along b and 1.86 along c, with a root mean square of 3.32. On their own k-mesh, these sums have 0.66 states per eV and atom at the Fermi level.", "The resistivity times λ is 11.3 × 10⁻¹⁶ Ω m² along a, 13.1 along b and 47.5 along c, with a harmonic mean of 16.2."]}, "run_times": {"this_property": ["r²SCAN single point with band energies (8 atoms, 324 k-points, bands at 100 k-points): 39 s on 4 vCPUs (AMD EPYC).", "r²SCAN single point with band energies, 2 runs (8 atoms, 324 k-points): 33 s (bands at 320 k-points) and 71 s (bands at 255 k-points) on 16 vCPUs.", "BoltzTraP2, band interpolation and Boltzmann transport, 2 runs (8 atoms, 8 bands): 3 s (100 irreducible k-points) and 3 s (255 irreducible k-points) on 4 vCPUs (Intel Xeon).", "Together these used 31 vCPU-minutes."]}}